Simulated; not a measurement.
{"formula": "Ca2PtGe2Si", "space_group": "Fmmm", "property": "electric field gradients and quadrupole couplings", "method": {"name": "r²SCAN", "program": "dft", "known_error": "These runs use's own PAW data, which differ from the ground state's."}, "notes": ["The gradients are for atoms at rest. Vzz is the tensor's principal value of largest size. A coupling is the size of eQVzz/h, for the isotope's tabulated quadrupole moment Q (Stone, IAEA, INDC(NDS)-0833, 2021). A site's number counts its element's sites in the structure's order.", "Spin–orbit coupling is left out, which can move the gradients at and beside Pt. In our tests it moved some heavy elements' by next to nothing, and Bi's in Bi₂Se₃ by over half.", "We haven't compared a gradient at Pt with measurement, so the known error doesn't cover it."], "caution": "Some of these results are doubtful; see the notes after them.", "structure": {"cell": {"a": 8.33, "b": 8.619, "c": 14.447}, "sites": [["Ca", "8f", 0.25, 0.25, 0.25], ["Ca", "8h", 0, 0.2415, 0], ["Pt", "8i", 0, 0, 0.1708], ["Ge", "16n", 0.2464, 0, 0.4144], ["Si", "8i", 0, 0, 0.3307]], "relaxed_in": "r²SCAN", "starting_structure": "a calculated one from the Open Quantum Materials Database"}, "values": {"sites": {"Ca1": {"Vzz_1e21_V_per_m2": 1.44, "asymmetry": 0.45, "isotope": "43Ca", "quadrupole_coupling_size_MHz": 1.42, "highest_NQR_line_MHz": 0.297}, "Ca2": {"Vzz_1e21_V_per_m2": 0.86, "asymmetry": 0.52, "isotope": "43Ca", "quadrupole_coupling_size_MHz": 0.846, "highest_NQR_line_MHz": 0.176}, "Pt": {"Vzz_1e21_V_per_m2": 35.5, "asymmetry": 0.05, "Vzz_axis": "along b"}, "Ge": {"Vzz_1e21_V_per_m2": -5.28, "asymmetry": 0.61, "isotope": "73Ge", "quadrupole_coupling_size_MHz": 25.0, "highest_NQR_line_MHz": 4.05}, "Si": {"Vzz_1e21_V_per_m2": -2.78, "asymmetry": 0.18}}}, "ground_state": {"method": "r²SCAN", "program": "dft", "energy_above_hull_meV_per_atom": 8, "magnetic_order": "none"}, "notes_on_the_results": {"notes": ["By Löwdin's projections in the DFT code, Pt's d orbitals hold 9.08 electrons, and dxy + dx²−y² − (dxz + dyz)/2 − dz² is −0.14, with z along the axis of Vzz. These counts move charge from anions to cations, so they compare only between sites with like neighbours, and to about 0.03 electron. A positive imbalance makes Vzz more positive, but uneven p orbitals, which aren't counted, often outweigh it.", "The gradient at Pt is what is left of large parts that cancel.", "At Ca1, Ca2, Ge and Si, a coarser mesh of k-points may change the gradient by up to a quarter, or by 0.04 × 10²¹ V/m² where it is small."]}, "run_times": {"this_property": ["r²SCAN single point with electric field gradients (12 atoms, 864 k-points): 64 s on 4 vCPUs (Intel Xeon).", "r²SCAN single point with electric field gradients on a coarser k-mesh as a check (12 atoms, 360 k-points): 59 s on 4 vCPUs (Intel Xeon).", "r²SCAN single point (12 atoms, 360 k-points): 14 s on 16 vCPUs (AMD EPYC).", "Together these used 12 vCPU-minutes."]}}